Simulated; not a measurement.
{"formula": "Zr3N4", "space_group": "I-43d", "property": "relaxed structure and ground state", "method": {"name": "BLYP", "program": "dft", "in_general": "The crystal is relaxed with density functional theory in a plane-wave PAW code, using BLYP, a GGA functional, with spin. DFT starts from a learned potential's guess (PET-MAD or PET-OMat) where that lies near the starting structure, and from the starting structure too where the guess goes far. A few collinear magnetic orders are tried wherever a moment survives, and the relaxation keeps the starting symmetry unless such an order lowers it. All this is at 0 K, for perfectly ordered crystals, without zero-point energy, spin–orbit coupling, a Hubbard U or long-range dispersion forces."}, "values": {"volume_Å3_per_atom": 11.81, "density_g_per_cm3": 6.62, "formation_energy_eV_per_atom": -1.431, "band_gap_eV": 0.97, "least_direct_gap_eV": 0.97, "magnetic_order": "none"}, "structure": {"cell": {"a": 6.916}, "sites": [["Zr", "12a", 0.375, 0, 0.25], ["N", "16c", 0.0573, 0.0573, 0.0573]], "relaxed_in": "BLYP", "starting_structure": "a measured one from the Crystallography Open Database", "before_relaxation": {"space_group": "I-43d", "cell": {"a": 6.74}, "sites": [["Zr", "12a", 0.375, 0, 0.25], ["N", "16c", 0.063, 0.063, 0.063]]}}, "measured": ["Measured at an unlisted temperature: a = 6.740 Å (Zerr et al., Nature Materials, 2003; COD 1533301). That crystal was made under high pressure. The relaxed volume is 8.0% larger. In the measured cell, the relaxed fractional coordinates put every atom within 0.07 Å of its measured place."], "notes_on_the_results": {"notes": ["Relaxed Zr₃N₄: space group I-43d, 14 atoms in the primitive cell, 11.81 Å³ per atom, 6.62 g/cm³", "Neighbours: Zr has 8 N (4 at 2.21 and 4 at 2.60 Å) and 8 Zr at 3.23 Å. N has 6 Zr (3 at 2.21 and 3 at 2.60 Å).", "Formation energy: −1.431 eV per atom, from hcp Zr (space group P6_3/mmc) and N₂ molecules.", "Magnetism: no moments survive from a start with parallel spins.", "Band gap (BLYP): 0.97 eV, direct, at Γ."]}, "run_times": {"this_calculation": ["BLYP single point, 3 runs (14 atoms): from 5 s (4×4×4 k-mesh, spin-polarised) to 7 s (256 k-points) on 4 vCPUs (AMD EPYC), summing to 18 s.", "BLYP relaxation (14 atoms, 5×5×5 k-mesh, 7 steps): 6 s on 4 vCPUs (AMD EPYC).", "BLYP single point with band energies, 2 runs (14 atoms, 6×6×6 k-mesh): 5 s (bands at 2 k-points) and 9 s (bands at 47 k-points) on 4 vCPUs (AMD EPYC).", "Together these used 2.5 vCPU-minutes."]}}